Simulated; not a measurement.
{"formula": "Tl2OsCl4F2", "space_group": "C2/m", "property": "magnetic ground state among collinear orders", "method": {"name": "r²SCAN+rVV10", "program": "dft", "known_error": "On insulators without a U in our tests, it told rightly whether a magnet has a net moment or is an antiferromagnet in 124 of 135, missed measured ordered moments by 0.4 μB on average, and gave an order to 9 of 22 that really have none. Its competing phases and elements may have used any of our builds. Put on one zero, their energies agreed within 0.13 meV per atom in nine of ten, but about one magnetic run in fifty ended in another state."}, "notes": ["The moments are spins alone, and a site's is that within a sphere whose radius is about 0.4 of its atom's shortest bond. That holds only a third to three quarters of a 4d or 5d ion's spin.", "The values with spin–orbit coupling rest on a further run, with no atom moved and the spins started along c. All the others leave it out.", "Without a U, the gap in r²SCAN+rVV10 of a compound with moments on an open d shell can be several times too narrow.", "With spin–orbit coupling a gap in r²SCAN+rVV10 is usually too narrow, so it needn't be nearer the real one than the gap without.", "The magnetic orders were compared without spin–orbit coupling, which is strong on Os, and can change which is lowest."], "caution": "Some of these results are doubtful; see the notes after them.", "values": {"magnetic_order": "antiferromagnetic", "kind_of_order_is_decided_in_this_method": true, "net_moment_μB_per_formula_unit": 0.0, "site_moments_μB": {"Os": [0.94, -0.94], "F": [0.13, -0.13]}, "with_spin_orbit": {"sizes_of_spin_moments_μB": {"Os": 0.9}}, "without_it_on_the_same_k_points": {"sizes_of_spin_moments_μB": {"Os": 0.94}}, "list_of_orders": [{"order": "the ground state's order (spins opposed in all of the Os–Os pairs at 5.48 Å and all at 6.45 Å)", "energy_meV_per_magnetic_atom": -5.5}, {"order": "spins opposed in all of the Os–Os pairs at 5.48 Å and half at 6.45 Å", "energy_meV_per_magnetic_atom": -4.0}, {"order": "spins opposed in none of the Os–Os pairs at 5.48 Å and all at 6.45 Å", "energy_meV_per_magnetic_atom": -3.7}, {"order": "spins opposed in none of the Os–Os pairs at 5.48 Å and half at 6.45 Å", "energy_meV_per_magnetic_atom": -2.1}, {"order": "parallel spins", "energy_meV_per_magnetic_atom": 0}]}, "structure": {"cell": {"a": 10.909, "b": 6.875, "c": 5.483, "beta": 99.59}, "sites": [["Tl", "4i", 0.3354, 0, 0.6939], ["Os", "2a", 0, 0, 0], ["Cl", "8j", 0.0988, 0.2436, 0.8041], ["F", "4i", 0.1377, 0, 0.2656]], "relaxed_in": "r²SCAN+rVV10", "starting_structure": "a calculated one from the Alexandria database"}, "ground_state": {"method": "r²SCAN+rVV10", "program": "dft", "energy_above_hull_meV_per_atom": 9}, "notes_on_the_results": {"notes": ["By their coarse meshes of k-points, the list's energies can be several meV off.", "Spins are opposed in all of the Os–Os pairs at 5.48 Å and in all at 6.45 Å.", "This is the lowest state found from 11 collinear starts. The list's distances and energies, per Os, are from rougher runs with fewer k-points, on the structure relaxed from parallel spins. With the two compared states relaxed and with the full k-points, this state lies 5.6 meV per Os below parallel spins. The list leaves out further states, from −1.9 up."]}}